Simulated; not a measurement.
{"formula": "ZnNiF6", "space_group": "R-3", "property": "orbital make-up of the electronic states", "method": {"name": "r²SCAN+U (U = 2.4 eV on Ni), with Löwdin's projections of the states", "program": "our DFT code", "known_error": "In our tests on eleven compounds of Cr to Ni, VASP's U, which acts on other orbitals than our DFT code's, gave the d states 1 to 9 points more of the valence edge, in one made the lowest empty state another band's, and moved the d states' centre up by up to 0.4 eV and the anion's p down by up to 0.6 in the five where those were compared, while another choice of orbitals often changes a share by 10 to 60% of itself."}, "notes": ["Our DFT code projects the states on free atoms' orbitals, made orthogonal by Löwdin's method, and our own script averages over energy, so counts and shares are approximate.", "A shell's centre is the mean energy of the middle 80% of its filled states, over all its element's atoms, and its marks are the means around their 10% and 90% points. Its count includes its share of the bonds, so a formally empty shell has one too.", "What a shell has below the lowest energy that is counted, as in the 2s bands of N, O and F, is left out, so its count can be short.", "In our tests against measurement (in arXiv:1505.05245 and arXiv:2007.11150), r²SCAN put the d states of Zn and Cd 1.6 to 3.2 eV too high.", "Energies are from the valence-band top, and states are counted down to −12 eV, or −17 for Zn 3d. A shell may have gaps between its marks, so its centre is a mean and needn't be a level. Weight in a distant band can pull a mark far out, and the centre too.", "The U lowers the filled states of the shell that it acts on and raises the empty ones, so these figures depend on its size.", "The shares of the highest filled and the lowest empty state are means over any states that are degenerate with them. Those within 0.3 eV can differ, since a flatter band nearby can outweigh that state.", "The rest of the states lies in shells that aren't named, such as most elements' outer s, or in no orbital, as between the atoms. Most metals' empty p shells aren't projected on, so their neighbours' counts and shares take in part of that weight.", "The remaining notes are on the crystal's structure and ground state.", "In a compound of low-spin Fe, Co or Ni without moments, the gap in r²SCAN+U can be too wide as well as too narrow."], "values": {"filled_shells": {"Zn 3d": {"electrons_per_atom": 9.9, "centre_eV": -2.73, "lower_mark_eV": -4.5, "upper_mark_eV": -0.6}, "Ni 3d": {"electrons_per_atom": 7.7, "centre_eV": -3.65, "lower_mark_eV": -5.2, "upper_mark_eV": -0.7}, "F 2p": {"electrons_per_atom": 5.6, "centre_eV": -2.11, "lower_mark_eV": -4.9, "upper_mark_eV": -0.3}}, "shares_within_0.3_eV_of_the_valence_band_top_percent": {"F 2p": 70, "Zn 3d": 23, "Ni 3d": 6, "the rest": 1}, "shares_within_0.3_eV_of_the_conduction_band_bottom_percent": {"Ni 3d": 55, "F 2p": 41, "Zn 3d": 1, "the rest": 4}, "shares_of_the_highest_filled_state_percent": {"F 2p": 73, "Zn 3d": 24, "Ni 3d": 2, "the rest": 1}, "shares_of_the_lowest_empty_state_percent": {"Ni 3d": 54, "F 2p": 39, "Zn 3d": 1, "the rest": 7}}, "structure": {"cell": {"a": 4.839, "c": 13.084}, "sites": [["Zn", "3a", 0, 0, 0], ["Ni", "3b", 0, 0, 0.5], ["F", "18f", 0.0175, 0.3087, 0.5788]], "relaxed_in": "r²SCAN+U (U = 2.4 eV on Ni)", "starting_structure": "a calculated one from the Materials Project"}, "ground_state": {"method": "r²SCAN+U", "program": "our DFT code", "energy_above_hull_meV_per_atom": 0, "magnetic_order": "none"}, "run_times": {"this_property": ["Our DFT code, r²SCAN+U single point with density of states (8 atoms, 7×7×7 k-mesh, 14×14×14 k-mesh for the density of states): 11 s on 16 vCPUs (AMD EPYC)."]}}